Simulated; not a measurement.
{"formula": "CaLuAgS3", "space_group": "C2/m", "property": "relaxed structure and formation energy", "method": {"name": "r²SCAN", "program": "dft", "known_error": "On compounds other than oxides and halides in our tests, it missed measured formation enthalpies by 0.06 eV per atom and volumes by 1.6% on average. Its competing phases and elements may have used any of our builds. Put on one zero, their energies agreed within 0.13 meV per atom in nine of ten, but about one magnetic run in fifty ended in another state."}, "notes": ["A learned potential took the relaxation's first steps, and DFT finished it. No distortion of lower symmetry was looked for, except any that an order of spins or orbitals brings, so the crystal may be unstable against one.", "The hull is built from a list of measured and predicted phases of these elements, in the same method. Most of those were relaxed by a learned potential and then loosely by DFT, which in a few left the potential's cell as it was.", "In our tests the cohesive energies of 22 transition metals missed by 0.4 eV per atom on average, and a compound carries its elements' errors in proportion.", "A label such as S1 counts that element's sites, in the structure's order.", "Our list of phases has no other structure of this formula, so none was compared.", "r²SCAN puts Cu's and Ag's filled d levels too high, so such a compound's gap is typically 0.6 to 1.1 eV too narrow, and can close."], "structure": {"cell": {"a": 16.907, "b": 3.833, "c": 8.185, "beta": 103.85}, "sites": [["Ag", "4i", 0.0245, 0, 0.7153], ["Ca", "4i", 0.3678, 0, 0.9279], ["Lu", "4i", 0.3344, 0, 0.411], ["S", "2a", 0, 0, 0], ["S", "2d", 0, 0.5, 0.5], ["S", "4i", 0.1716, 0, 0.3588], ["S", "4i", 0.1842, 0, 0.8262]], "relaxed_in": "r²SCAN", "before_relaxation": {"source": "a calculated one from the Open Quantum Materials Database", "space_group": "C2/m", "cell": {"a": 16.939, "b": 3.839, "c": 8.215, "beta": 103.9}, "sites": [["Ag", "4i", 0.0235, 0, 0.715], ["Ca", "4i", 0.3676, 0, 0.929], ["Lu", "4i", 0.3346, 0, 0.4118], ["S", "2a", 0, 0, 0], ["S", "2d", 0, 0.5, 0.5], ["S", "4i", 0.172, 0, 0.3582], ["S", "4i", 0.1843, 0, 0.8257]]}}, "values": {"formation_energy_eV_per_atom": -1.786, "energy_above_hull_meV_per_atom": 43, "cohesive_energy_eV_per_atom": 4.81, "band_gap_eV": 1.04, "gap_is_direct": false, "least_direct_gap_eV": 1.08, "density_g_per_cm3": 5.4, "volume_Å3_per_atom": 21.46, "magnetic_order": "none", "dimensions_of_bonding": 3, "is_polar": false, "nearest_neighbours_Å": {"Ag–S": 2.46, "Lu–S": 2.68, "Ca–S": 2.9}, "neighbours": {"Ag": "5 S (4 at 2.46 to 2.64 and 1 at 3.22 Å), 2 Lu at 3.41 Å and 1 Ag at 3.42 Å", "Ca": "7 S at 2.90 to 3.06 Å", "Lu": "6 S at 2.68 to 2.72 Å and 2 Ag at 3.41 Å [LuS₆ octahedron, angles 84 to 97°]", "S1": "2 Ag at 2.46 Å (180° apart) and 4 Ca at 2.90 Å", "S2": "4 Ag at 2.57 Å and 2 Lu at 2.72 Å", "S3": "3 Lu (1 at 2.68 and 2 at 2.71 Å), 2 Ca at 2.98 Å and 1 Ag at 3.22 Å", "S4": "1 Ag at 2.64 Å, 2 Lu at 2.69 Å and 3 Ca (1 at 3.01 and 2 at 3.06 Å)"}, "shortest_distances_of_other_pairs_Å": {"Ag–Ca": 3.6, "Ca–Ca": 3.83, "Lu–Lu": 3.83}, "lowest_mixture_of_other_formulas": [{"formula": "LuAgS2", "space_group": "Pnma", "share_of_atoms": 0.667, "formation_energy_eV_per_atom": -1.512, "structure_is_by_analogy": true}, {"formula": "CaS", "space_group": "Fm-3m", "share_of_atoms": 0.333, "formation_energy_eV_per_atom": -2.461, "structure_is_from": "the Materials Project"}], "energy_above_that_mixture_meV_per_atom": 43}, "notes_on_the_results": {"notes": ["Through its 5 S, Ag shares edges with 1 Ag, 4 Ca and 4 Lu, and corners with 5 Ag (Ag–S–Ag 96 to 180°), 1 Ca and 1 Lu. Through its 7 S, Ca shares faces with 2 Ca, edges with 4 Ag, 3 Ca and 4 Lu, and corners with 1 Ag, 2 Ca and 4 Lu. Through its 6 S, Lu shares edges with 4 Ag, 4 Ca and 4 Lu, and corners with 1 Ag, 4 Ca and 1 Lu (Lu–S–Lu 180°).", "The formation energy is relative to fcc Ag, fcc Ca, hcp Lu (ferromagnetic in r²SCAN, unlike the real metal; the moments lower that metal by about 25 meV per Lu atom) and orthorhombic S₈.", "No moments survive from a start with parallel spins.", "The band gap is indirect, from Γ to the zone-boundary point k = (1, 0, 0). The least direct gap lies at the zone-boundary point k = (1, 0, 0). Here k is in the reciprocal axes of the conventional cell."]}, "run_times": {"relaxation_and_ground_state": ["The learned potential PET-MAD, first guess at the structure, which DFT may not use (12 atoms): 19 s on 4 vCPUs (Intel Xeon).", "r²SCAN single point, 2 runs (12 atoms): 33 s (36 k-points, spin-polarised) and 43 s (160 k-points) on 4 vCPUs (Intel Xeon).", "r²SCAN relaxation (12 atoms, 36 k-points, 6 steps): 33 s on 4 vCPUs (Intel Xeon).", "r²SCAN single point with band energies, 2 runs (12 atoms, 36 k-points): 19 s (bands at 10 k-points) and 41 s (bands at 60 k-points) on 4 vCPUs (Intel Xeon).", "Together these used 13 vCPU-minutes."]}}